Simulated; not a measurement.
{"formula": "Pt3Sn4", "space_group": "R-3m", "property": "phonon-limited electrical resistivity", "method": {"name": "Harmonic phonons and their coupling to the electrons by linear response in r²SCAN, without spin–orbit coupling, and then the Boltzmann equation, whose result our own script scales to the converged plasma energy", "program": "dft", "known_error": "In our tests it gave 0.35 to 1.6 times the measured resistivities of 37 compounds, and typically 0.85 times."}, "notes": ["The mesh of phonons stands for a supercell 14 Å wide. The electrons' smearing of 0.4 eV, with which the phonons were calculated, can hide a weak charge-density wave. For the sums over the Fermi surface, the phonons and their coupling were interpolated onto a much denser mesh.", "The resistivity that is given without an axis is the inverse of the conductivity's mean over directions, the mean free path is a mean too, and the plasma energy a root mean square.", "The wire is a square one along the best of three directions at right angles, whose walls scatter every electron diffusely. Wires in other directions may differ: in our two tests on cubic metals, they gave up to 7% more in NiAl, and about twice as much in ReO₃.", "Spin–orbit coupling is left out, which may matter with Pt.", "In our tests on 20 superconductors, λ in r²SCAN was typically 1.5 times the value inferred from experiment."], "values": {"resistivity_300K_microohm_cm": 13, "resistivity_by_axis_300K_microohm_cm": {"a": 11, "c": 26}, "resistivity_rise_300K_percent_per_K": 0.34, "resistivity_77K_microohm_cm": 2.9, "resistivity_of_8nm_wire_along_best_of_three_axes_300K_microohm_cm": 24, "current_weighted_mean_free_path_300K_nm": 11, "drude_lifetime_300K_fs": 9.9, "electronic_thermal_conductivity_by_wiedemann_franz_300K_W_per_m_K": 55, "plasma_energy_eV": 6.1, "plasma_energy_by_axis_eV": {"a": 6.7, "c": 4.6}, "root_mean_square_fermi_speed_1e6_m_per_s": 0.99, "states_of_both_spins_at_fermi_level_per_eV_per_atom": 0.31, "electron_phonon_coupling_lambda": 0.44, "transport_electron_phonon_coupling": 0.42, "phonon_energy_below_which_half_of_the_transport_coupling_lies_meV": 8.0, "phonon_energy_below_which_half_of_the_resistivity_at_77K_lies_meV": 7.4}, "structure": {"cell": {"a": 4.296, "c": 27.932}, "sites": [["Pt", "3a", 0, 0, 0], ["Pt", "6c", 0, 0, 0.0985], ["Sn", "6c", 0, 0, 0.1999], ["Sn", "6c", 0, 0, 0.3799]], "relaxed_in": "r²SCAN", "starting_structure": "a calculated one from the Alexandria database"}, "ground_state": {"method": "r²SCAN", "program": "dft", "energy_above_hull_meV_per_atom": 14, "magnetic_order": "none"}, "notes_on_the_results": {"notes": ["In μΩ cm, the resistivity is 1207 times the transport coupling, λ_tr, over the square of the plasma energy in eV, times 0.99 for how fully 300 K excites the phonons, and times 0.99 for the rest: the current favours the states that scatter least, and the bands change within kT of the Fermi level. The rise with temperature and the value at 77 K are by Ziman's formula, which at 77 K lay 10 to 80% above the full Boltzmann equation in our tests.", "The mean free path isn't scaled to the converged plasma energy, and its convergence with the mesh for the Fermi surface wasn't checked. With an eighth of the points on the mesh for the Fermi surface, the resistivity comes out 1% lower, and changes by up to 2% along single directions, and the wire's differs by under 1%. The full mesh's density of states is within 3% of the converged one. The phonons' own mesh wasn't refined. At q = (0, 0, 1.5) and q = (0.5, 0, 0.5) in the reciprocal axes of the cell that is given, where a distortion would double the primitive cell, the phonons are merely interpolated, so an instability there could be missed."]}, "run_times": {"this_property": ["r²SCAN single point, 2 runs (7 atoms): 3 s (81 k-points) and 9 s (722 k-points) on 4 vCPUs (Intel Xeon).", "r²SCAN relaxation (7 atoms, 338 k-points, 3 steps): 7 s on 16 vCPUs (Intel Xeon).", "r²SCAN DFPT electron–phonon coupling with its ground state, Boltzmann resistivity and Eliashberg equations (7 atoms, 128 k-points, 16-point q-mesh, 3,456-point fine k- and q-mesh): 7.6 min on 60 vCPUs (Intel Xeon).", "Together these used 7.6 vCPU-hours."]}}